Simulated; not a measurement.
{"series": "Responses to fields and strains: Fluorite oxides with 6 Sc on cation sites and 3 anion vacancies, in a cell of 32 formula units, stress-free", "what_changes": "the host", "about": "These values are gathered from the members' own records, and the series may have further members that aren't given here. A pair of members is compared in the methods that have both. The methods disagree on it if two put it in opposite orders, each by more than any stated margin, and it's otherwise too close to tell if one is within that margin. Signs are counted likewise. A percentage is null where the mean size is within the margin. Agreement between methods doesn't show that they're right.", "quantities": [{"quantity": "the polar phase's mean static permittivity", "methods_and_checks": ["DFT, for one domain at 0 K, from structures that the learned potential PET-MAD proposed. Each functional has its own relaxations. Against measurements, the static permittivity of stress-free cells in r²SCAN+rVV10 had errors of −31 to +145% (8 values) in HfO2 and its alloys and −11 to +27% (6 values) in ZrO2 and its alloys."], "members": [{"member": "Hf0.5Zr0.5O2", "note": "In every method the polar cell lies 32 to 34% of the way from the pure phase to the tetragonal phase, so its piezoelectric constants can be far from an undistorted one's. Of two searches for the stress-free polar phase, before any neutral vacancy was added, the less distorted cell was kept, which lay 33% of the way to another phase or variant. The other, at 35%, was 9 meV per formula unit lower in r²SCAN+rVV10. The polar phase's ions don't respond linearly to fields of ±1 MV/cm in r²SCAN+rVV10, so its linear values may hold only for much smaller ones.", "r²SCAN+rVV10": 29.3, "r²SCAN": 30.5, "PBEsol": 30.8, "HSE06": 32.7}, {"member": "HfO2", "note": "In every method the polar cell lies 28 to 39% of the way from the pure phase to the tetragonal phase, so its piezoelectric constants can be far from an undistorted one's. Of two searches for the stress-free polar phase, before any neutral vacancy was added, the less distorted cell was kept, which lay 29% of the way to another phase or variant. The other, at 36%, was 6 meV per formula unit lower in r²SCAN+rVV10.", "r²SCAN+rVV10": 26.0, "r²SCAN": 25.2, "PBEsol": 26.9, "LDA": 38.0, "HSE06": 25.0}, {"member": "ZrO2", "note": "In HSE06 the polar cell lies 25% of the way from the pure phase to the tetragonal phase, so its piezoelectric constants can be far from an undistorted one's. Of two searches for the stress-free polar phase, before any neutral vacancy was added, the less distorted cell was kept, which lay 23% of the way to another phase or variant. The other, at 27%, was 17 meV per formula unit lower in r²SCAN+rVV10.", "r²SCAN+rVV10": 28.4, "r²SCAN": 28.7, "PBEsol": 29.3, "HSE06": 27.7}], "agreement": {"margin": 0.3, "all methods": {"on_each_member's_sign": {"agree": 3, "disagree": 0}, "on_each_pair's_order": {"agree": 3, "disagree": 0}}, "r²SCAN against r²SCAN+rVV10": {"on_each_member's_sign": {"agree": 3, "disagree": 0}, "on_each_pair's_order": {"agree": 3, "disagree": 0}, "mean_difference": 0.233, "mean_absolute_difference_as_percent_of_the_mean_size": 2.7, "mean_absolute_difference_in_changes_between_members_as_percent_of_their_mean_size": 60.6}, "PBEsol against r²SCAN+rVV10": {"on_each_member's_sign": {"agree": 3, "disagree": 0}, "on_each_pair's_order": {"agree": 3, "disagree": 0}, "mean_difference": 1.1, "mean_absolute_difference_as_percent_of_the_mean_size": 3.9, "mean_absolute_difference_in_changes_between_members_as_percent_of_their_mean_size": 18.2}, "HSE06 against r²SCAN+rVV10": {"on_each_member's_sign": {"agree": 3, "disagree": 0}, "on_each_pair's_order": {"agree": 3, "disagree": 0}, "mean_difference": 0.567, "mean_absolute_difference_as_percent_of_the_mean_size": 6.1, "mean_absolute_difference_in_changes_between_members_as_percent_of_their_mean_size": 133.3}}}, {"quantity": "the polar phase's e33, in C/m²", "methods_and_checks": ["DFT, for one domain at 0 K, from structures that the learned potential PET-MAD proposed. Each functional has its own relaxations. Signs are for an axis along the polarisation, as counted from the fluorite structure. This quantity wasn't checked against measurements in HfO2 or ZrO2."], "members": [{"member": "Hf0.5Zr0.5O2", "note": "In every method the polar cell lies 32 to 34% of the way from the pure phase to the tetragonal phase, so its piezoelectric constants can be far from an undistorted one's. Of two searches for the stress-free polar phase, before any neutral vacancy was added, the less distorted cell was kept, which lay 33% of the way to another phase or variant. The other, at 35%, was 9 meV per formula unit lower in r²SCAN+rVV10. The polar phase's ions don't respond linearly to fields of ±1 MV/cm in r²SCAN+rVV10, so its linear values may hold only for much smaller ones.", "r²SCAN": 0.43, "PBEsol": 0.02, "HSE06": 0.91}, {"member": "HfO2", "note": "In every method the polar cell lies 28 to 39% of the way from the pure phase to the tetragonal phase, so its piezoelectric constants can be far from an undistorted one's. Of two searches for the stress-free polar phase, before any neutral vacancy was added, the less distorted cell was kept, which lay 29% of the way to another phase or variant. The other, at 36%, was 6 meV per formula unit lower in r²SCAN+rVV10.", "r²SCAN": 0.28, "PBEsol": 0.54, "LDA": 1.97, "HSE06": 0.26}, {"member": "ZrO2", "note": "In HSE06 the polar cell lies 25% of the way from the pure phase to the tetragonal phase, so its piezoelectric constants can be far from an undistorted one's. Of two searches for the stress-free polar phase, before any neutral vacancy was added, the less distorted cell was kept, which lay 23% of the way to another phase or variant. The other, at 27%, was 17 meV per formula unit lower in r²SCAN+rVV10.", "r²SCAN": -0.09, "PBEsol": -0.37, "HSE06": 0.0}]}, {"quantity": "the polar phase's d33 with its plane clamped, in pm/V", "methods_and_checks": ["DFT, for one domain at 0 K, from structures that the learned potential PET-MAD proposed. Each functional has its own relaxations. Signs are for an axis along the polarisation, as counted from the fluorite structure. This quantity wasn't checked against measurements in HfO2 or ZrO2."], "members": [{"member": "Hf0.5Zr0.5O2", "note": "In every method the polar cell lies 32 to 34% of the way from the pure phase to the tetragonal phase, so its piezoelectric constants can be far from an undistorted one's. Of two searches for the stress-free polar phase, before any neutral vacancy was added, the less distorted cell was kept, which lay 33% of the way to another phase or variant. The other, at 35%, was 9 meV per formula unit lower in r²SCAN+rVV10. The polar phase's softest strain has a modulus of 55 GPa in r²SCAN+rVV10, 41 GPa in r²SCAN, 52 GPa in PBEsol and 27 GPa in HSE06, so the constants d that involve it are uncertain. The polar phase's ions don't respond linearly to fields of ±1 MV/cm in r²SCAN+rVV10, so its linear values may hold only for much smaller ones.", "r²SCAN": 1.92, "PBEsol": 0.14, "HSE06": 4.9}, {"member": "HfO2", "note": "In every method the polar cell lies 28 to 39% of the way from the pure phase to the tetragonal phase, so its piezoelectric constants can be far from an undistorted one's. Of two searches for the stress-free polar phase, before any neutral vacancy was added, the less distorted cell was kept, which lay 29% of the way to another phase or variant. The other, at 36%, was 6 meV per formula unit lower in r²SCAN+rVV10.", "r²SCAN": 0.7, "PBEsol": 1.42, "LDA": 4.83, "HSE06": 0.6}, {"member": "ZrO2", "note": "In HSE06 the polar cell lies 25% of the way from the pure phase to the tetragonal phase, so its piezoelectric constants can be far from an undistorted one's. Of two searches for the stress-free polar phase, before any neutral vacancy was added, the less distorted cell was kept, which lay 23% of the way to another phase or variant. The other, at 27%, was 17 meV per formula unit lower in r²SCAN+rVV10.", "r²SCAN": 0.99, "PBEsol": -0.45, "HSE06": 1.3}]}, {"quantity": "the tetragonal phase's mean static permittivity", "methods_and_checks": ["DFT, for one domain at 0 K, from structures that the learned potential PET-MAD proposed. Each functional has its own relaxations. Against measurements, the static permittivity of stress-free cells in r²SCAN+rVV10 had errors of −31 to +145% (8 values) in HfO2 and its alloys and −11 to +27% (6 values) in ZrO2 and its alloys."], "members": [{"member": "Hf0.5Zr0.5O2", "note": "In r²SCAN+rVV10 it's nearer to the cubic phase than to the tetragonal one. In r²SCAN+rVV10, r²SCAN, PBEsol and HSE06 the tetragonal cell has distorted with the cell's own period, and only 55 to 74% of the Hf and Zr that could have eight bonds keep them. That can halve its permittivity.", "r²SCAN+rVV10": 29.9, "r²SCAN": 32.4, "PBEsol": 33.3, "LDA": 30.8, "HSE06": 32.5}, {"member": "HfO2", "note": "In r²SCAN+rVV10 it's nearer to the cubic phase than to the tetragonal one. In every method the tetragonal cell has distorted with the cell's own period, and only 25 to 43% of the Hf and Zr that could have eight bonds keep them. That can halve its permittivity.", "r²SCAN+rVV10": 23.6, "r²SCAN": 24.4, "PBEsol": 25.2, "LDA": 24.5, "HSE06": 23.3}, {"member": "ZrO2", "r²SCAN+rVV10": 29.4, "r²SCAN": 30.8, "PBEsol": 31.3, "LDA": 29.2, "HSE06": 29.3}], "agreement": {"margin": 0.3, "all methods": {"on_each_member's_sign": {"agree": 3, "disagree": 0}, "on_each_pair's_order": {"agree": 3, "disagree": 0}}, "r²SCAN against r²SCAN+rVV10": {"on_each_member's_sign": {"agree": 3, "disagree": 0}, "on_each_pair's_order": {"agree": 3, "disagree": 0}, "mean_difference": 1.57, "mean_absolute_difference_as_percent_of_the_mean_size": 5.7, "mean_absolute_difference_in_changes_between_members_as_percent_of_their_mean_size": 27.0}, "PBEsol against r²SCAN+rVV10": {"on_each_member's_sign": {"agree": 3, "disagree": 0}, "on_each_pair's_order": {"agree": 3, "disagree": 0}, "mean_difference": 2.3, "mean_absolute_difference_as_percent_of_the_mean_size": 8.3, "mean_absolute_difference_in_changes_between_members_as_percent_of_their_mean_size": 28.6}, "LDA against r²SCAN+rVV10": {"on_each_member's_sign": {"agree": 3, "disagree": 0}, "on_each_pair's_order": {"agree": 3, "disagree": 0}, "mean_difference": 0.533, "mean_absolute_difference_as_percent_of_the_mean_size": 2.4, "mean_absolute_difference_in_changes_between_members_as_percent_of_their_mean_size": 17.5}, "HSE06 against r²SCAN+rVV10": {"on_each_member's_sign": {"agree": 3, "disagree": 0}, "on_each_pair's_order": {"agree": 3, "disagree": 0}, "mean_difference": 0.733, "mean_absolute_difference_as_percent_of_the_mean_size": 3.6, "mean_absolute_difference_in_changes_between_members_as_percent_of_their_mean_size": 46.0}}}, {"quantity": "the monoclinic phase's mean static permittivity", "methods_and_checks": ["DFT, for one domain at 0 K, from structures that the learned potential PET-MAD proposed. Each functional has its own relaxations. Against measurements, the static permittivity of stress-free cells in r²SCAN+rVV10 had errors of −31 to +145% (8 values) in HfO2 and its alloys and −11 to +27% (6 values) in ZrO2 and its alloys."], "members": [{"member": "Hf0.5Zr0.5O2", "r²SCAN+rVV10": 17.6, "r²SCAN": 18.0, "PBEsol": 18.5, "LDA": 17.6, "HSE06": 17.3}, {"member": "HfO2", "r²SCAN+rVV10": 16.4, "r²SCAN": 16.8, "PBEsol": 17.4, "LDA": 16.6, "HSE06": 16.1}, {"member": "ZrO2", "r²SCAN+rVV10": 18.4, "r²SCAN": 18.8, "PBEsol": 19.4, "LDA": 18.2, "HSE06": 18.1}], "agreement": {"margin": 0.2, "all methods": {"on_each_member's_sign": {"agree": 3, "disagree": 0}, "on_each_pair's_order": {"agree": 3, "disagree": 0}}, "r²SCAN against r²SCAN+rVV10": {"on_each_member's_sign": {"agree": 3, "disagree": 0}, "on_each_pair's_order": {"agree": 3, "disagree": 0}, "mean_difference": 0.4, "mean_absolute_difference_as_percent_of_the_mean_size": 2.3, "mean_absolute_difference_in_changes_between_members_as_percent_of_their_mean_size": 0.0}, "PBEsol against r²SCAN+rVV10": {"on_each_member's_sign": {"agree": 3, "disagree": 0}, "on_each_pair's_order": {"agree": 3, "disagree": 0}, "mean_difference": 0.967, "mean_absolute_difference_as_percent_of_the_mean_size": 5.5, "mean_absolute_difference_in_changes_between_members_as_percent_of_their_mean_size": 5.0}, "LDA against r²SCAN+rVV10": {"on_each_member's_sign": {"agree": 3, "disagree": 0}, "on_each_pair's_order": {"agree": 3, "disagree": 0}, "mean_difference": 0.0, "mean_absolute_difference_as_percent_of_the_mean_size": 0.8, "mean_absolute_difference_in_changes_between_members_as_percent_of_their_mean_size": 20.0}, "HSE06 against r²SCAN+rVV10": {"on_each_member's_sign": {"agree": 3, "disagree": 0}, "on_each_pair's_order": {"agree": 3, "disagree": 0}, "mean_difference": -0.3, "mean_absolute_difference_as_percent_of_the_mean_size": 1.7, "mean_absolute_difference_in_changes_between_members_as_percent_of_their_mean_size": 0.0}}}]}